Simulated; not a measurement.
{"series": "Reduction of As(V) with 1 × oxalate, at a net charge of q, to As(III), with a proton for each electron", "what_changes": "the net charge q, by protons", "about": "These values are gathered from the members' own records, and the series may have further members that aren't given here. A pair of members is compared in the methods that have both. The methods disagree on it if two put it in opposite orders, each by more than any stated margin, and it's otherwise too close to tell if one is within that margin. Signs are counted likewise. A percentage is null where the mean size is within the margin. Agreement between methods doesn't show that they're right.", "quantities": [{"quantity": "standard potential against the hydrogen electrode, in V, with 12 outer waters", "methods_and_checks": ["Single points in def2-TZVPD and SMD water, with any CCSD(T) in a local approximation (DLPNO) and near its basis limit, on B3LYP-D4's structures and vibrations of the lowest forms that a learned potential proposed, at 25 °C. Any CCSD(T) has ωB97M-V's outer waters. All methods share their arrangements, which scatter by about 6 kJ/mol a solute, so small differences between members may be chance. Against 76 potentials that were measured, or follow from measured constants, ωB97M-V's values with 12 outer waters were 0.20 V off on average (34% of their mean size), with a mean error of +0.12. The other methods' average misses were: PBE0-D3(BJ) 0.19, r²SCAN-D4 0.31, CCSD(T) 0.08 (on 12). Between like-charged cases that differ only in the ion or the ligand, the 104 changes were off by 35% of their measured mean size, and 96% of the 83 of 0.2 V or more had the right sign. Within one oxidation state, the 46 changes were off by 14% of their measured mean size, and 100% of the 35 of 0.2 V or more had the right sign. The check of ωB97M-V, whose marks were 0.3 V, 50% and 85%, was passed."], "members": [{"member": "q = −1", "note": "[As(C₂O₄)(OH)₄]⁻ + 2 H⁺ + 2 e⁻ ⇌ [As(C₂O₄)(OH)₂]⁻ + 2 H₂O.", "ωB97M-V": 0.5, "PBE0-D3(BJ)": 0.55, "r²SCAN-D4": 0.41, "CCSD(T)": 0.66}, {"member": "q = −2", "note": "[AsO₂(C₂O₄)(OH)]²⁻ + 2 H⁺ + 2 e⁻ ⇌ [AsO(C₂O₄)(OH)]²⁻ + H₂O.", "ωB97M-V": 0.43, "PBE0-D3(BJ)": 0.41, "r²SCAN-D4": 0.35}], "agreement": {"margin": 0.05, "all methods": {"on_each_member's_sign": {"agree": 2, "disagree": 0}, "on_each_pair's_order": {"agree": 1, "disagree": 0}}, "PBE0-D3(BJ) against ωB97M-V": {"on_each_member's_sign": {"agree": 2, "disagree": 0}, "on_each_pair's_order": {"agree": 1, "disagree": 0}, "mean_difference": 0.015, "mean_absolute_difference_as_percent_of_the_mean_size": 7.5, "mean_absolute_difference_in_changes_between_members_as_percent_of_their_mean_size": 100.0}, "r²SCAN-D4 against ωB97M-V": {"on_each_member's_sign": {"agree": 2, "disagree": 0}, "on_each_pair's_order": {"agree": 1, "disagree": 0}, "mean_difference": -0.085, "mean_absolute_difference_as_percent_of_the_mean_size": 18.3, "mean_absolute_difference_in_changes_between_members_as_percent_of_their_mean_size": 14.3}}}, {"quantity": "standard potential against the hydrogen electrode, in V, with no outer waters", "methods_and_checks": ["Single points in def2-TZVPD and SMD water, with any CCSD(T) in a local approximation (DLPNO) and near its basis limit, on B3LYP-D4's structures and vibrations of the lowest forms that a learned potential proposed, at 25 °C. Each species' form was chosen by ωB97M-V, allowing for outer waters, and so needn't be its lowest without them, or in another method. Against 76 potentials that were measured, or follow from measured constants, ωB97M-V's values with no outer waters were 0.47 V off on average (83% of their mean size), with a mean error of +0.43. The other methods' average misses were: PBE0-D3(BJ) 0.36, r²SCAN-D4 0.27, LC-ωPBE-D3(BJ) 0.44, CCSD(T) 0.29 (on 12). Between like-charged cases that differ only in the ion or the ligand, the 104 changes were off by 29% of their measured mean size, and 99% of the 83 of 0.2 V or more had the right sign. Within one oxidation state, the 46 changes were off by 18% of their measured mean size, and 100% of the 35 of 0.2 V or more had the right sign. The check of ωB97M-V, whose marks were 0.3 V, 50% and 85%, was missed."], "members": [{"member": "q = −1", "note": "[As(C₂O₄)(OH)₄]⁻ + 2 H⁺ + 2 e⁻ ⇌ [As(C₂O₄)(OH)₂]⁻ + 2 H₂O.", "ωB97M-V": 0.54, "PBE0-D3(BJ)": 0.53, "r²SCAN-D4": 0.39, "LC-ωPBE-D3(BJ)": 0.45, "CCSD(T)": 0.7}, {"member": "q = −2", "note": "[AsO₂(C₂O₄)(OH)]²⁻ + 2 H⁺ + 2 e⁻ ⇌ [AsO(C₂O₄)(OH)]²⁻ + H₂O.", "ωB97M-V": 0.49, "PBE0-D3(BJ)": 0.45, "r²SCAN-D4": 0.37, "LC-ωPBE-D3(BJ)": 0.4, "CCSD(T)": 0.5}], "agreement": {"margin": 0.05, "all methods": {"on_each_member's_sign": {"agree": 2, "disagree": 0}, "on_each_pair's_order": {"agree": 0, "disagree": 0, "too_close_to_tell": 1}}, "PBE0-D3(BJ) against ωB97M-V": {"on_each_member's_sign": {"agree": 2, "disagree": 0}, "on_each_pair's_order": {"agree": 0, "disagree": 0, "too_close_to_tell": 1}, "mean_difference": -0.025, "mean_absolute_difference_as_percent_of_the_mean_size": 4.9, "mean_absolute_difference_in_changes_between_members_as_percent_of_their_mean_size": 60.0}, "r²SCAN-D4 against ωB97M-V": {"on_each_member's_sign": {"agree": 2, "disagree": 0}, "on_each_pair's_order": {"agree": 0, "disagree": 0, "too_close_to_tell": 1}, "mean_difference": -0.135, "mean_absolute_difference_as_percent_of_the_mean_size": 26.2, "mean_absolute_difference_in_changes_between_members_as_percent_of_their_mean_size": 60.0}, "LC-ωPBE-D3(BJ) against ωB97M-V": {"on_each_member's_sign": {"agree": 2, "disagree": 0}, "on_each_pair's_order": {"agree": 0, "disagree": 0, "too_close_to_tell": 1}, "mean_difference": -0.09, "mean_absolute_difference_as_percent_of_the_mean_size": 17.5, "mean_absolute_difference_in_changes_between_members_as_percent_of_their_mean_size": 0.0}, "CCSD(T) against ωB97M-V": {"on_each_member's_sign": {"agree": 2, "disagree": 0}, "on_each_pair's_order": {"agree": 0, "disagree": 0, "too_close_to_tell": 1}, "mean_difference": 0.085, "mean_absolute_difference_as_percent_of_the_mean_size": 16.5, "mean_absolute_difference_in_changes_between_members_as_percent_of_their_mean_size": 300.0}}}]}